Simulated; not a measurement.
{"formula": "Cu3VO6", "space_group": "Cmc2_1", "property": "relaxed structure and formation energy", "method": {"name": "r²SCAN", "program": "dft", "known_error": "On oxides and halides in our tests, it missed measured formation enthalpies by 0.07 eV per atom and volumes by 1% on average. Its competing phases and elements may have used one too. Put on one zero, their energies agreed within 0.13 meV per atom in nine of ten, but about one magnetic run in fifty ended in another state."}, "notes": ["A learned potential took the relaxation's first steps, and DFT finished it. No distortion of lower symmetry was looked for, except any that an order of spins or orbitals brings, so the crystal may be unstable against one.", "The hull is built from a list of measured and predicted phases of these elements, in the same method. Most of those were relaxed by a learned potential and then loosely by DFT, which in a few left the potential's cell as it was.", "In our tests the cohesive energies of 22 transition metals missed by 0.4 eV per atom on average, and a compound carries its elements' errors in proportion.", "A label such as Cu1 counts that element's sites, in the structure's order.", "The formation energy is relative to fcc Cu, bcc V and O₂ molecules.", "Our list of phases has no other structure of this formula, so none was compared.", "Its gap is called direct or indirect in the zone of the magnetic cell, which is twice as large as the crystal's primitive cell and folds its bands.", "r²SCAN can choose the wrong magnetic order, or give one to a crystal that really has none."], "caution": "Some of these results are doubtful; see the notes after them.", "structure": {"cell": {"a": 7.934, "b": 11.853, "c": 5.303}, "sites": [["Cu", "4a", 0, 0.0074, 0], ["Cu", "8b", 0.181, 0.3916, 0.13], ["V", "4a", 0, 0.3018, 0.5988], ["O", "4a", 0, 0.3374, 0.9235], ["O", "4a", 0, 0.4192, 0.3877], ["O", "8b", 0.1581, 0.0036, 0.7493], ["O", "8b", 0.1693, 0.2247, 0.5321]], "relaxed_in": "r²SCAN", "before_relaxation": {"source": "a calculated one from the Alexandria database", "space_group": "Cmc2_1", "cell": {"a": 8.012, "b": 12.28, "c": 5.411}, "sites": [["Cu", "4a", 0, 0.0077, 0], ["Cu", "8b", 0.1824, 0.3904, 0.1319], ["V", "4a", 0, 0.3023, 0.6012], ["O", "4a", 0, 0.3421, 0.9222], ["O", "4a", 0, 0.4154, 0.3842], ["O", "8b", 0.1586, 0.0066, 0.7488], ["O", "8b", 0.1712, 0.2251, 0.5428]]}}, "values": {"formation_energy_eV_per_atom": -1.286, "energy_above_hull_meV_per_atom": 64, "cohesive_energy_eV_per_atom": 4.63, "band_gap_eV": 0.74, "gap_is_direct": false, "least_direct_gap_eV": 0.92, "density_g_per_cm3": 4.5, "volume_Å3_per_atom": 12.47, "magnetic_order": "antiferromagnetic", "kind_of_order_is_decided_in_this_method": true, "net_moment_μB_per_formula_unit": 0.0, "dimensions_of_bonding": 3, "is_polar": true, "nearest_neighbours_Å": {"V–O": 1.66, "Cu–O": 1.83}, "neighbours": {"Cu1": "4 O at 1.83 Å [CuO₄ square, angles 87 to 93°]", "Cu2": "5 O (4 at 1.89 to 2.01 and 1 at 2.73 Å) [2 more O at 2.91 to 2.96 Å]", "V": "4 O (2 at 1.66, 1 at 1.77 and 1 at 1.78 Å) [VO₄ tetrahedron, angles 107 to 115°]", "O1 and O2": "1 V at 1.77 to 1.78 Å and 2 Cu at 1.92 to 2.01 Å", "O3": "4 Cu (2 at 1.83, 1 at 1.89 and 1 at 2.73 Å)", "O4": "1 V at 1.66 Å and 1 Cu at 1.89 Å (V–O–Cu 148°)"}, "shortest_distances_of_other_pairs_Å": {"Cu–Cu": 2.66, "Cu–V": 3.06}, "lowest_mixture_of_other_formulas": [{"formula": "Cu2V2O7", "space_group": "C2/c", "share_of_atoms": 0.55, "formation_energy_eV_per_atom": -1.888, "structure_is_from": "the Materials Project"}, {"formula": "Cu3O4", "space_group": "P2_1/c", "share_of_atoms": 0.35, "formation_energy_eV_per_atom": -0.668, "structure_is_by_analogy": true}, {"formula": "CuO", "space_group": "C2/c", "share_of_atoms": 0.1, "formation_energy_eV_per_atom": -0.771, "structure_is_from": "the Materials Project"}], "energy_above_that_mixture_meV_per_atom": 64}, "notes_on_the_results": {"notes": ["Through its 4 O, Cu1 shares edges with 4 Cu, and corners with 4 Cu (Cu–O–Cu 134 to 145°). Through its 5 O, Cu2 shares edges with 2 Cu, and corners with 4 Cu (Cu–O–Cu 105 to 145°) and 3 V. Through its 4 O, V shares corners with 6 Cu.", "Without a U, the gap in r²SCAN of a compound with moments on an open d shell can be several times too narrow."]}, "run_times": {"relaxation_and_ground_state": ["The learned potential PET-OMat, first guess at the structure, which DFT may not use (20 atoms): 8 s on 4 vCPUs (Intel Xeon).", "r²SCAN single point, 11 runs: from 16 s (20 atoms, 72 k-points, light settings) to 5.5 min (40 atoms, 96 k-points, spin-polarised) on 4 vCPUs, summing to 16 min.", "r²SCAN single point, 11 runs (spin-polarised, light settings): from 10 s (20 atoms, 96 k-points) to 51 s (40 atoms, 54 k-points) on 16 vCPUs (AMD EPYC), summing to 4.3 min.", "r²SCAN relaxation (20 atoms, 72 k-points, spin-polarised, 8 steps): 38 s on 16 vCPUs (Intel Xeon).", "r²SCAN relaxation (40 atoms, 36 k-points, spin-polarised, 7 steps): 1.9 min on 4 vCPUs (Intel Xeon 6975P-C).", "r²SCAN single point with band energies, 3 runs (40 atoms, 96 k-points, spin-polarised): from 67 s (bands at 17 k-points) to 2.3 min (bands at 86 k-points) on 16 vCPUs (AMD EPYC), summing to 4.9 min.", "Together these used 3.8 vCPU-hours."]}}